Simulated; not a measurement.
{"formula": "Mn2Sn3O8", "space_group": "C2/m", "property": "surface energy and band edges", "of": {"face": "(3 1 -1)", "termination": "O, with SnO2 at 0.47 Å beneath it as cut"}, "method": {"name": "r²SCAN+U (U = 1.7 eV on Mn) on a slab, with HSE06 for the band edges that are marked so", "program": "dft", "known_error": "Magnets with a gap are untested, and on ten faces of other crystals ionisation energies were on average 0.8 eV too low in r²SCAN and 0.4 eV off in HSE06, and up to 1.7 and 1.1 too low. No slab in those tests had a U."}, "notes": ["The slab was started in the crystal's magnetic order, and no other was tried at the face.", "The moments are sizes, for each element's outermost atoms, however deep those lie. Each is within a sphere whose radius is about 0.4 of its atom's shortest bond, so a change in that bond at the face changes the value by that alone.", "The cut breaks 6.7 Mn–O (2.06 to 2.27 Å) and 6.7 Sn–O (2.08 to 2.11 Å) bonds per nm², for the two new faces together.", "With a U, the d or f electrons at a face may have several states, and no other was sought.", "The slab is bare and stoichiometric. A learned potential (PET-OMat) chose its cut and starting positions, from which r²SCAN+U relaxed it, with its middle held. A reconstruction may have been missed.", "The values leave out spin–orbit coupling.", "The remaining notes are on the crystal's structure and ground state.", "In our tests on oxides of divalent Mn or Ni, the gap in r²SCAN with a U was mostly too narrow, by up to 1.8 eV.", "r²SCAN+U can choose the wrong magnetic order, or give one to a crystal that really has none."], "values": {"surface_energy_J_per_m2": 0.98, "ionisation_energy_eV": 5.9, "electron_affinity_eV": 4.71, "ionisation_energy_hse06_eV": 6.55, "electron_affinity_hse06_eV": 4.42, "gap_at_face_eV": 1.19, "tensile_surface_stress_averaged_over_directions_N_per_m": 0.9, "outer_atoms_move_out_from_slab_middle_A": {"O": 0.01}, "moment_within_spheres_of_topmost_atoms_μB": {"Mn": 4.11}, "their_moment_within_spheres_in_the_crystal_μB": {"Mn": 4.14}}, "structure": {"cell": {"a": 10.344, "b": 6.214, "c": 5.384, "beta": 102.25}, "sites": [["Mn", "4i", 0.2951, 0, 0.9089], ["Sn", "2a", 0, 0, 0], ["Sn", "4h", 0, 0.257, 0.5], ["O", "4i", 0.1016, 0, 0.3716], ["O", "4i", 0.3953, 0, 0.6162], ["O", "8j", 0.1187, 0.2252, 0.8676]], "relaxed_in": "r²SCAN+U (U = 1.7 eV on Mn)", "starting_structure": "a calculated one from the Alexandria database", "slab": {"atoms": 156, "thickness_A": 16.9, "surface_cell": {"a": 10.66, "b": 11.35, "gamma": 96.7}}}, "ground_state": {"method": "r²SCAN+U", "program": "dft", "energy_above_hull_meV_per_atom": 57, "magnetic_order": "antiferromagnetic"}, "run_times": {"this_property": ["The learned potential PET-OMat, first guess at the structure, which DFT may not use (26 atoms): 11 s on 4 vCPUs (AMD EPYC).", "The learned potential PET-OMat, screening and relaxations of candidate slabs, 5 runs: from 10 s (at most 96 atoms) to 7.8 min (at most 200 atoms, 7 faces) on 16 vCPUs (Intel Xeon), summing to 17 min.", "r²SCAN+U relaxation in a fixed cell, 5 runs (spin-polarised, cell with vacuum): from 26 s (52 atoms, 6 k-points, 5 steps) to 9.6 min (156 atoms, 4 k-points, 5 steps) on 16 vCPUs, summing to 16 min.", "r²SCAN+U single point, 8 runs (spin-polarised, cell with vacuum): from 31 s (52 atoms, 4 k-points) to 5.1 min (156 atoms, 4 k-points) on 16 vCPUs, summing to 13 min.", "r²SCAN+U single point, 3 runs (26 atoms, spin-polarised): from 19 s (36 k-points) to 28 s (40 k-points) on 4 vCPUs, summing to 69 s.", "r²SCAN+U single point (104 atoms, 4 k-points, spin-polarised, cell with vacuum): 6 s on one H100 GPU.", "r²SCAN+U single point with band energies, 3 runs (spin-polarised, cell with vacuum): from 3.1 min (104 atoms, 8 k-points, bands at 14 k-points) to 15 min (156 atoms, 4 k-points, bands at 14 k-points) on 16 vCPUs (Intel Xeon), summing to 22 min.", "r²SCAN+U single point with band energies (26 atoms, 24 k-points, bands at 1 k-point, spin-polarised): 38 s on 4 vCPUs (Intel Xeon).", "HSE06 single point (26 atoms, 24 k-points, spin-polarised): 21 s on 16 vCPUs (AMD EPYC).", "HSE06 single point, 3 runs (4 k-points, spin-polarised, cell with vacuum): from 3.4 min (52 atoms) to 11 min (104 atoms) on 16 vCPUs, summing to 22 min.", "r²SCAN+U relaxation in a fixed cell (104 atoms, 4 k-points, spin-polarised, cell with vacuum, 5 steps): 4.1 min on 16 vCPUs (AMD EPYC).", "Together these used 25 vCPU-hours and 6 s of an H100.", "These runs were for 3 cuts of its faces together."]}}